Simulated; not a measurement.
{"formula": "C13H20O2", "space_group": "Cc", "property": "band gap under pressure", "method": {"name": "r²SCAN+rVV10, from cells of slightly less and more volume with the shape and atoms relaxed, at 0 K", "program": "dft", "known_error": "In our tests of r²SCAN on nine mostly stiff crystals without moments, the gap's dE/d ln V was on average 1.0 eV from the measured one and its dE/dP 7 meV per GPa, though a soft crystal's error per GPa can be many times that."}, "notes": ["Its molecules, chains or layers are only weakly bound to one another, so the modulus, and any slope per GPa, is rough.", "The remaining notes are on the crystal's structure and ground state.", "In a crystal of molecules, the gap in r²SCAN+rVV10 was typically 35 to 45% narrower than by G₀W₀ in our tests."], "caution": "Some of these results are doubtful; see the notes after them.", "values": {"gap_slope_with_pressure_meV_per_GPa": -60.3, "gap_slope_with_log_volume_eV": 0.64, "least_direct_gap_slope_with_log_volume_eV": 0.66, "hydrostatic_bulk_modulus_GPa": 10.7}, "structure": {"cell": {"a": 7.607, "b": 15.07, "c": 10.067, "beta": 95.94}, "sites": [["C", "4a", 0, 0.0128, 0], ["C", "4a", 0.0161, 0.1925, 0.8211], ["C", "4a", 0.0331, 0.1528, 0.1276], ["C", "4a", 0.0758, 0.3888, 0.347], ["C", "4a", 0.082, 0.0577, 0.103], ["C", "4a", 0.089, 0.4677, 0.9815], ["C", "4a", 0.1736, 0.4441, 0.4572], ["C", "4a", 0.2087, 0.3815, 0.5785], ["C", "4a", 0.2255, 0.0191, 0.1976], ["C", "4a", 0.3235, 0.222, 0.5613], ["C", "4a", 0.3612, 0.3196, 0.5418], ["C", "4a", 0.3588, 0.4471, 0.4048], ["C", "4a", 0.3716, 0.3461, 0.3942], ["H", "4a", 0.0344, 0.0563, 0.485], ["H", "4a", 0.0391, 0.4278, 0.2566], ["H", "4a", 0.0764, 0.4273, 0.8907], ["H", "4a", 0.0896, 0.3441, 0.5947], ["H", "4a", 0.145, 0.1738, 0.8702], ["H", "4a", 0.1687, 0.4303, 0.0591], ["H", "4a", 0.1913, 0.2522, 0.179], ["H", "4a", 0.1911, 0.0205, 0.3006], ["H", "4a", 0.2033, 0.2021, 0.4997], ["H", "4a", 0.2487, 0.4188, 0.67], ["H", "4a", 0.2529, 0.0495, 0.672], ["H", "4a", 0.3048, 0.2091, 0.6657], ["H", "4a", 0.3465, 0.0582, 0.1963], ["H", "4a", 0.3527, 0.4787, 0.3064], ["H", "4a", 0.4329, 0.1811, 0.535], ["H", "4a", 0.4579, 0.1435, 0.8784], ["H", "4a", 0.4568, 0.0236, 0.5127], ["H", "4a", 0.5088, 0.2351, 0.319], ["H", "4a", 0.5051, 0.3415, 0.7329], ["H", "4a", 0.5023, 0.3316, 0.2182], ["O", "4a", 0.1809, 0.2074, 0.1085], ["O", "4a", 0.2032, 0.3223, 0.3193]], "relaxed_in": "r²SCAN+rVV10", "starting_structure": "a measured one from the Crystallography Open Database"}, "ground_state": {"method": "r²SCAN+rVV10", "program": "dft", "energy_above_hull_meV_per_atom": 128, "band_gap_eV": 4.74, "magnetic_order": "none"}, "notes_on_the_results": {"notes": ["With 2% less and more volume (steps of 0.02 in ln V), and the shape and atoms relaxed, the pressure changes by +0.23 and −0.19 GPa, which is a bulk modulus of 10.7 GPa. Each 1% of volume changes a by 0.39%, b by 0.26% and c by 0.38%, and the angles too.", "The r²SCAN+rVV10 gap changes by −13 meV when squeezed and by +12 meV when stretched, so dE/d ln V is 0.64 eV and dE/dP is −60.3 meV per GPa.", "The gap stays direct, so the least direct gap has nearly the same slope.", "A slope of under 1 eV in the volume is within the method's error, so even its sign is unsure."]}, "run_times": {"this_property": ["r²SCAN+rVV10 relaxation in a fixed cell, 9 runs (70 atoms, 80 k-points): from 43 s (1 step) to 3.3 min (10 steps) on 16 vCPUs, summing to 14 min.", "r²SCAN+rVV10 single point with band energies, 3 runs (70 atoms, 18 k-points, bands at 52 k-points): 34 to 64 s each on 16 vCPUs (Intel Xeon), summing to 2.3 min.", "Together these used 4.4 vCPU-hours."]}}